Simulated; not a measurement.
{"reaction": "Ru(dmp)2 → Ru(dmp) + dmp", "what": "Loss of dmp from bis(3-dimethylaminopropyl)ruthenium as a radical, in the gas", "ligands": {"dmp": "3-dimethylaminopropyl"}, "about": "Each species is calculated as one uncharged molecule in vacuum, in its lowest form found, whatever its form in a real solid, liquid or vapour. Molecules are chosen to fill series, and some have never been made.", "series": ["Loss of dmp from M(dmp)2 as a radical, in the gas", "Loss of X from RuX2 as a radical, in the gas"], "method": {"program": "The DFT code, in Gaussian basis sets, with all electrons and scalar relativity (X2C).", "structures": "Shapes, conformers and spins were searched with the learned potential OrbMol-v2. The lowest few of each spin were then relaxed in PBE0-D3(BJ), which also gave the harmonic vibrations. That used x2c-TZVPPall on C and H, and the energies' basis on other atoms.", "energies": "Single points on those structures, each with a search for lower electronic states, in x2c-TZVPPall (quadruple zeta from K on) with added diffuse functions, and with no counterpoise correction. Open shells are unrestricted, and so is a singlet where that lowers it. Each species has the spin that is lowest in ωB97M-V, which is the main method. ωB97M(2) is a double hybrid. Its second-order term can fail badly for a partly filled d shell, above all in the first row.", "CCSD(T)": "On restricted Hartree–Fock orbitals, in x2c-TZVPPall, plus MP2's change on going to x2c-QZVPPall with added diffuse functions. Hf to Hg instead have cc-pwCVTZ-PP and cc-pwCVQZ-PP, with core potentials. The valence is correlated, with any shells just under it, and the rest is frozen. It isn't extrapolated to a complete basis.", "thermal_terms": "An ideal gas at 1 bar, of rigid rotors with PBE0-D3(BJ)'s unscaled harmonic vibrations. The entropy of modes under about 100 cm⁻¹ is damped by Grimme's formula. Only one conformer counts, so entropies and free energies of floppy molecules are rough. All the methods share these terms, and the spin–orbit shift.", "charges_and_bond_orders": "Intrinsic charges and spin populations come from the DFT code's own form of intrinsic atomic orbitals, and bond orders are Wiberg–Mayer indices in similar orbitals.", "spin_orbit_coupling": "Its shift is that of self-consistent two-component PBE0, in a triple-zeta basis with spin–orbit core potentials on heavy atoms. A light degenerate radical has its first-order lowering instead, and a free F, Cl or Br atom has its hydride's shift plus that lowering (an atom's from the DFT code's built-in PBE atom)."}, "check_against_measurements": "This reaction counts as unchecked, as the check had too few cases like it. On 30 measured transition metals' bond enthalpies (nearly all to F, Cl or methyl, and none of them to Zr or Hf), ωB97M-V is off by a mean of 18 kJ/mol (4.8%), and passes the marks that were set beforehand.", "check_of_the_search": "Of 139 random reactions that were searched again, with 2.5 times the effort and other random starts, 0 of 263 species and 2 of 32 saddles came out over 4 kJ/mol lower. The largest fall in a barrier was 41 kJ/mol (13%). The reaction enthalpies moved by a mean of 0.1 kJ/mol (0.04%). That leaves out 1 whose repeat hadn't ended.", "doubts": ["Some of these results are doubtful; see the notes after them."], "products_less_reactants": {"enthalpy_at_298_K_kJ_per_mol": {"ωB97M-V": 376.2, "PBE0-D3(BJ)": 370.4, "r²SCAN-D4": 375.0, "ωB97M(2)": 413.3, "CCSD(T)": 411.4}, "agreement": "The 5 values agree on its sign. They span 43 kJ/mol, or 11% of ωB97M-V's.", "its_parts_kJ_per_mol": {"ωB97M-V electronic energy": 389.8, "spin–orbit shift": -1.7, "PBE0-D3(BJ) zero-point energy": -16.6, "heating to 298 K": 4.6}, "PBE0-D3(BJ)_entropy_at_298_K_J_per_mol_K": 251, "ωB97M-V_Gibbs_energy_at_1_bar_kJ_per_mol": {"298 K": 301, "500 K": 250, "700 K": 200}, "D3(BJ)_dispersion's_part_of_PBE0's_value_kJ_per_mol": 32.5}, "the_broken_bond_in_PBE0-D3(BJ)": {"ligand": "dmp", "binds": "by 2 of its 2 possible donor atoms", "distances_Å": {"Ru–C": 1.993, "Ru–N": 2.173}, "sum_of_those_bonds'_orders": 1.28, "ligand's_intrinsic_charge_e": -0.12, "ligand's_Bader_charge_e": -0.26, "electronic_energy_to_part_the_unrelaxed_fragments_kJ_per_mol": 443, "their_relaxation_afterwards_kJ_per_mol": {"the rest": -9, "the ligand": -50}}, "ceilings_on_the_rate": {"method": "A rough ceiling, as no path was searched: the equilibrium constant, times the rate at which the two products would rejoin if every collision of hard spheres 5 Å across did so, and at most kT/h. A barrier to rejoining, a change of spin or the need to line up makes the real rate lower, perhaps by powers of ten. It's the forward rate alone, in the high-pressure limit, so a small molecule at a reactor's pressure can be far slower, and a surface far faster. The rates aren't checked against measurements, and an error of 10 kJ/mol changes one 8-fold at 300 °C. The methods share their entropies, whose error can be tenfold too, and isn't in the spread.", "200 °C": {"log10_of_the_rate_per_s": {"ωB97M-V": -18.7, "PBE0-D3(BJ)": -18.0, "r²SCAN-D4": -18.6, "ωB97M(2)": -22.8, "CCSD(T)": -22.6}, "spread_across_methods_in_powers_of_ten": 4.7, "in_ωB97M-V": {"set_by": "the products' parting", "ΔH_kJ_per_mol": 376, "log10_of_the_prefactor_of_exp(−ΔH/RT)_per_s": 22.8}}, "300 °C": {"log10_of_the_rate_per_s": {"ωB97M-V": -11.5, "PBE0-D3(BJ)": -10.9, "r²SCAN-D4": -11.4, "ωB97M(2)": -14.8, "CCSD(T)": -14.7}, "spread_across_methods_in_powers_of_ten": 3.9, "in_ωB97M-V": {"set_by": "the products' parting", "ΔH_kJ_per_mol": 375, "log10_of_the_prefactor_of_exp(−ΔH/RT)_per_s": 22.7}}, "400 °C": {"log10_of_the_rate_per_s": {"ωB97M-V": -6.4, "PBE0-D3(BJ)": -5.9, "r²SCAN-D4": -6.3, "ωB97M(2)": -9.3, "CCSD(T)": -9.1}, "spread_across_methods_in_powers_of_ten": 3.3, "in_ωB97M-V": {"set_by": "the products' parting", "ΔH_kJ_per_mol": 374, "log10_of_the_prefactor_of_exp(−ΔH/RT)_per_s": 22.6}}}, "species": [{"species": "Ru(dmp)2", "name": "bis(3-dimethylaminopropyl)ruthenium", "formula": "C10H24N2Ru", "spin": "singlet", "spins_tried": ["singlet", "triplet", "quintet"], "electronic_energies_of_other_low_spins_over_this_one_kJ_per_mol": {"triplet": {"ωB97M-V": 38.2, "PBE0-D3(BJ)": 34.0, "r²SCAN-D4": 43.8, "ωB97M(2)": 65.8}}, "starts_relaxed": {"by the learned potential": 74, "by DFT, until clearly higher": 6}, "in_PBE0-D3(BJ)": {"bonds_to_the_centre": [{"ligand": "dmp", "count": 2, "binds": "by 2 of its 2 possible donor atoms", "distances_Å": {"Ru–C": 1.993, "Ru–N": 2.173}, "sum_of_those_bonds'_orders": 1.28, "ligand's_intrinsic_charge_e": -0.12}], "angles_degrees": {"C–Ru–C": [128], "C–Ru–N": [83, 97], "N–Ru–N": [180]}, "centre's_charge_e": {"intrinsic": 0.25, "Bader": 0.51}, "dipole_moment_D": 0.68, "highest_filled_level_eV": -3.9, "orbital_gap_eV": 3.67, "zero_point_energy_kJ_per_mol": 881.7, "entropy_at_298_K_J_per_mol_K": 505, "strongest_harmonic_infrared_bands_[cm⁻¹,km/mol]": [[2757, 117], [2981, 150], [2999, 298], [3016, 251], [3059, 132]], "atoms_Å": "Ru 0.000 0.000 0.000; C -0.049 1.805 -0.844; C 0.037 1.737 -2.361; C -0.701 0.495 -2.804; N -0.206 -0.680 -2.054; C -1.167 -1.775 -2.176; C 1.064 -1.119 -2.632; H -1.122 1.981 -0.557; H 0.528 2.642 -0.443; H 1.082 1.698 -2.682; H -0.404 2.610 -2.858; H -1.760 0.608 -2.553; H -0.630 0.307 -3.884; H -0.799 -2.638 -1.622; H -1.312 -2.061 -3.228; H -2.121 -1.471 -1.749; H 1.814 -0.341 -2.515; H 0.942 -1.355 -3.699; H 1.410 -2.009 -2.112; C 1.599 -1.100 0.451; C 2.205 -0.717 1.793; C 1.071 -0.327 2.710; N 0.215 0.683 2.052; C -1.071 0.758 2.743; C 0.860 1.994 2.145; H 2.370 -1.325 -0.291; H 0.996 -2.038 0.589; H 2.776 -1.532 2.257; H 2.905 0.115 1.671; H 0.444 -1.206 2.887; H 1.408 0.046 3.687; H -0.939 1.038 3.799; H -1.699 1.502 2.255; H -1.571 -0.208 2.685; H 1.800 1.984 1.599; H 1.047 2.259 3.195; H 0.214 2.747 1.700"}}, {"species": "Ru(dmp)", "name": "(3-dimethylaminopropyl)ruthenium", "formula": "C5H12NRu", "spin": "doublet", "⟨S²⟩_in_ωB97M-V": 0.754, "spins_tried": ["doublet", "quartet", "sextet"], "electronic_energies_of_other_low_spins_over_this_one_kJ_per_mol": {"quartet": {"ωB97M-V": 19.1, "PBE0-D3(BJ)": 4.6, "r²SCAN-D4": 2.8, "ωB97M(2)": 26.7}}, "starts_relaxed": {"by the learned potential": 38, "by DFT, until clearly higher": 3}, "in_PBE0-D3(BJ)": {"bonds_to_the_centre": [{"ligand": "dmp", "count": 1, "binds": "by 2 of its 2 possible donor atoms", "distances_Å": {"Ru–C": 2.014, "Ru–N": 2.072}, "sum_of_those_bonds'_orders": 1.47, "ligand's_intrinsic_charge_e": -0.05}], "angles_degrees": {"C–Ru–N": [86]}, "centre's_charge_e": {"intrinsic": 0.05, "Bader": 0.2}, "centre's_intrinsic_spin_population": 1.03, "dipole_moment_D": 3.03, "highest_filled_level_eV": -3.82, "orbital_gap_eV": 2.86, "zero_point_energy_kJ_per_mol": 438.6, "entropy_at_298_K_J_per_mol_K": 386, "strongest_harmonic_infrared_bands_[cm⁻¹,km/mol]": [[2890, 58], [2991, 62], [3001, 113], [3015, 130], [3030, 56]], "atoms_Å": "Ru 0.000 0.000 0.000; C -1.732 -0.268 -0.993; C -1.430 -0.854 -2.367; C -0.270 -1.812 -2.215; N 0.852 -1.148 -1.500; C 1.784 -2.163 -1.007; C 1.573 -0.260 -2.421; H -2.252 -1.029 -0.376; H -2.395 0.602 -1.061; H -1.175 -0.059 -3.073; H -2.276 -1.396 -2.810; H -0.581 -2.651 -1.589; H 0.094 -2.216 -3.171; H 2.604 -1.676 -0.480; H 2.195 -2.754 -1.838; H 1.264 -2.821 -0.314; H 0.899 0.507 -2.794; H 1.984 -0.829 -3.266; H 2.392 0.222 -1.888"}}, {"species": "dmp", "name": "3-dimethylaminopropyl radical", "formula": "C5H12N", "smiles": "[CH2]CCN(C)C", "spin": "doublet", "⟨S²⟩_in_ωB97M-V": 0.753}], "notes_on_the_results": {"doubts": ["ωB97M-V's reaction energy is 35 kJ/mol below CCSD(T)'s 425 (both electronic), so the main value is unsure.", "The reaction energy by ωB97M(2) lies 37 kJ/mol outside the range of ωB97M-V, PBE0-D3(BJ) and r²SCAN-D4. Either side may be wrong, as where one determinant describes a species badly.", "In ωB97M-V the quartet of Ru(dmp) is only 19 kJ/mol higher, which is too little to be sure of its spin.", "CCSD(T) is unsure for Ru(dmp), whose T1 diagnostic is 0.049."]}, "run_times": ["search over shapes, conformers and spins, with the learned potential OrbMol-v2, 3 runs (18 to 37 atoms): 28 to 423 s each on 4 vCPUs (AMD EPYC).", "PBE0-D3(BJ) relaxations and vibrations, in the DFT code (37 atoms): 2,967 s on 16 vCPUs (AMD EPYC).", "single points in four functionals, with PBE0's charges and bond orders, in the DFT code, 2 runs (37 atoms): 838 to 1,173 s each on 16 vCPUs (AMD EPYC).", "PBE0-D3(BJ) relaxations and vibrations, in the DFT code, 2 runs (18 to 19 atoms): 72 to 830 s each on 8 vCPUs (AMD EPYC).", "single points in four functionals, with PBE0's charges and bond orders, in the DFT code, 3 runs (18 to 19 atoms): 45 to 530 s each on 8 vCPUs (AMD EPYC).", "PBE0 single points without and with spin–orbit coupling, in the DFT code (37 atoms): 78 s on 16 vCPUs (AMD EPYC).", "CCSD(T) in a triple-zeta basis, and MP2 in a quadruple-zeta one, in the DFT code (37 atoms): 175 s on one H200.", "PBE0 single points without and with spin–orbit coupling, in the DFT code (19 atoms): 185 s on 8 vCPUs (AMD EPYC).", "CCSD(T) in a triple-zeta basis, and MP2 in a quadruple-zeta one, in the DFT code, in which at least one calculation stopped for want of memory (19 atoms): 1,978 s on 16 vCPUs (AMD EPYC).", "CCSD(T) in a triple-zeta basis, and MP2 in a quadruple-zeta one, in the DFT code (19 atoms): 3,653 s on 32 vCPUs (AMD EPYC).", "PBE0 single points without and with spin–orbit coupling, in the DFT code (18 atoms): 68 s on 4 vCPUs (AMD EPYC).", "CCSD(T) in a triple-zeta basis, and MP2 in a quadruple-zeta one, in the DFT code (18 atoms): 506 s on 16 vCPUs (AMD EPYC).", "PBE0-D3(BJ) single points of the two unrelaxed fragments, in the DFT code (19 atoms): 39 s on 8 vCPUs (AMD EPYC)."]}